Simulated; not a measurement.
{"formula": "Rb3PuBr7", "space_group": "Cm", "property": "Bader charges", "method": {"name": "r²SCAN+U (U = 1 eV on Pu), with Bader's analysis of the density", "program": "our DFT code", "known_error": "In our tests on over 100 crystals, our DFT code's and VASP's mean charges of an element differed by 0.01 e in the median, and by about 0.3 e at most, in perchlorates, where our DFT code's match a calculation with all the electrons."}, "notes": ["Sites are numbered by element in the order of the structure's list, and are given only where an element's atoms differ by 0.05 e or more.", "A Bader charge is not an oxidation state: in a salt it's usually smaller, and in an alloy it also counts how the atoms share the space.", "Our own script averages the atoms' charges, and gives any maximum of the density on a bond between two like atoms of a non-metal or metalloid to those atoms.", "The values leave out spin–orbit coupling.", "The remaining notes are on the crystal's structure and ground state.", "r²SCAN+U can choose the wrong magnetic order, or give one to a crystal that really has none."], "caution": "The crystal's structure or ground state is in some doubt; see the notes after the results.", "structure": {"cell": {"a": 9.74, "b": 10.44, "c": 9.308, "beta": 108.99}, "sites": [["Rb", "2a", 0, 0, 0], ["Rb", "4b", 0.0695, 0.267, 0.5554], ["Pu", "2a", 0.4897, 0, 0.0752], ["Br", "2a", 0.3639, 0, 0.3082], ["Br", "2a", 0.6058, 0, 0.8397], ["Br", "2a", 0.8857, 0, 0.6198], ["Br", "4b", 0.1748, 0.3123, 0.235], ["Br", "4b", 0.2968, 0.1811, 0.9094]], "relaxed_in": "r²SCAN+U (U = 1 eV on Pu)", "starting_structure": "a calculated one from the Alexandria database"}, "values": {"mean_charges_e": {"Rb": 0.88, "Pu": 2.11, "Br": -0.68}, "charges_of_unlike_sites_e": {"Br1": -0.68, "Br2": -0.65, "Br3": -0.84, "Br4": -0.64, "Br5": -0.64}, "mean_basin_volumes_Å3": {"Rb": 30.5, "Pu": 19.2, "Br": 42.7}}, "ground_state": {"method": "r²SCAN+U", "program": "our DFT code", "energy_above_hull_meV_per_atom": 52, "magnetic_order": "antiferromagnetic", "kind_of_order_is_decided_in_this_method": false}, "notes_on_the_results": {"notes": ["The basins leave out 9% of the cell, where the density is under 0.001 electrons per bohr³.", "The remaining notes are on the crystal's structure and ground state.", "The crystal's relaxation moved far from the starting structure.", "The ground state's moments on plutonium are the spins alone, without the orbital moments that spin–orbit coupling brings. The real moments on plutonium, and their order, may be quite different, or they may vanish.", "The magnetic order is undecided, since the lowest states are too close to rank with confidence. The spins lie 7.1 Å or more apart and hardly couple, so they would be paramagnetic at all but the lowest temperatures."]}, "run_times": {"this_property": ["Our DFT code, r²SCAN+U single point with Bader charges (22 atoms, 48 k-points, spin-polarised): 2.6 min on 16 vCPUs (Intel Xeon)."]}}